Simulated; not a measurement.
{"formula": "Cu2NiSn", "space_group": "Fm-3m", "property": "relaxed structure and ground state", "method": {"name": "BEEF-vdW", "program": "VASP 6.6.1", "in_general": "The crystal is relaxed with density functional theory in VASP, a plane-wave PAW code, using BEEF-vdW, a nonlocal van der Waals functional that was trained on molecules, solids and surfaces, with spin. DFT starts from a learned potential's guess (PET-MAD or PET-OMat) where that lies near the starting structure, and from the starting structure too where the guess goes far. A few collinear magnetic orders are tried wherever a moment survives, and the relaxation keeps the starting symmetry unless such an order lowers it. All this is at 0 K, for perfectly ordered crystals, without zero-point energy, spin–orbit coupling or a Hubbard U. VASP gives the energies, forces and stresses, and our own optimiser moves the atoms and the cell, with the stress corrected for the finite cutoff."}, "values": {"volume_Å3_per_atom": 14.37, "density_g_per_cm3": 8.8, "formation_energy_eV_per_atom": 0.047, "band_gap_eV": 0.0, "magnetic_order": "none"}, "structure": {"cell": {"a": 6.126}, "sites": [["Cu", "8c", 0.25, 0.25, 0.25], ["Ni", "4a", 0, 0, 0], ["Sn", "4b", 0.5, 0.5, 0.5]], "relaxed_in": "BEEF-vdW", "starting_structure": "a calculated one from the Materials Project", "before_relaxation": {"space_group": "Fm-3m", "cell": {"a": 6.051}, "sites": [["Cu", "8c", 0.25, 0.25, 0.25], ["Ni", "4a", 0, 0, 0], ["Sn", "4b", 0.5, 0.5, 0.5]]}}, "notes_on_the_results": {"notes": ["Relaxed Cu₂NiSn: space group Fm-3m, 4 atoms in the primitive cell, 14.37 Å³ per atom, 8.80 g/cm³", "Neighbours: Cu has 4 Sn at 2.65 Å, 4 Ni at 2.65 Å and 6 Cu at 3.06 Å. Ni has 8 Cu at 2.65 Å and 6 Sn at 3.06 Å. Sn has 8 Cu at 2.65 Å and 6 Ni at 3.06 Å.", "Formation energy: 0.047 eV per atom, from fcc Cu (space group Fm-3m), ferromagnetic fcc Ni (space group Fm-3m) and grey Sn (space group Fd-3m).", "Magnetism: no moments. No lower state came from starting with parallel spins.", "Band gap (BEEF-vdW): none, so it is a metal. The density of states at the Fermi level, averaged over about 0.1 eV, is 0.45 per eV per atom."]}, "run_times": {"this_calculation": ["The learned potential PET-OMat, first guess at the structure, which DFT may not use (4 atoms): 7 s on 4 vCPUs (Intel Xeon).", "VASP, BEEF-vdW single point, 3 runs (4 atoms, light settings): from 14 s (432 k-points) to 24 s (432 k-points, spin-polarised) on 16 vCPUs, summing to 55 s.", "The learned potential PET-OMat, finite-difference Hessian to precondition DFT's relaxation, 2 runs (4 atoms): 9 to 10 s each on 4 vCPUs (Intel Xeon).", "VASP, BEEF-vdW relaxation, 2 runs (4 atoms, 3 steps): 51 s (7×7×7 k-mesh) and 2.2 min (12×12×12 k-mesh) on 16 vCPUs.", "VASP, BEEF-vdW single point with band energies (4 atoms, 9×9×9 k-mesh, bands at 72 k-points): 38 s on 16 vCPUs (Intel Xeon).", "Together these used 75 vCPU-minutes."]}}